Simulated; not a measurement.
{"formula": "Li2ZnSnSe4", "space_group": "Pc", "property": "Raman spectrum", "method": {"name": "harmonic modes at Γ, from force constants, Born charges and Raman tensors by perturbation theory in r²SCAN, with Placzek's formula for a powder's areas at 532 nm and 300 K, off resonance", "program": "The DFT code, with our own scripts for the modes, their symmetries and their areas", "known_error": "In our tests on 40 insulators, half of 110 measured Raman lines were met within 1.4%, and nine in ten within 7%; the line of largest area was the one that is measured strongest in 8 of 10 crystals (whose spectra we took from memory), and no efficiency was set against a measured one."}, "notes": ["Strongest means of largest area. Widths aren't calculated, and a narrow line may stand taller.", "Only a few kinds of bond are examined in naming a mode's motion, so it may also stretch others.", "Stability away from Γ wasn't calculated.", "The values leave out spin–orbit coupling.", "The remaining notes are on the crystal's structure and ground state.", "The gap in r²SCAN is typically 20 to 30% too narrow, by our tests."], "caution": "Some of these results are doubtful; see the notes after them.", "structure": {"cell": {"a": 6.732, "b": 7.068, "c": 10.738, "beta": 128.78}, "sites": [["Li", "2a", 0, 0.1598, 0], ["Li", "2a", 0.2534, 0.335, 0.755], ["Zn", "2a", 0.7475, 0.3249, 0.2509], ["Sn", "2a", 0.4995, 0.1729, 0.5028], ["Se", "2a", 0.1166, 0.1822, 0.4982], ["Se", "2a", 0.382, 0.3277, 0.2515], ["Se", "2a", 0.6275, 0.1673, 0.0086], ["Se", "2a", 0.8689, 0.3455, 0.7507]], "relaxed_in": "r²SCAN", "starting_structure": "a measured one from the Crystallography Open Database"}, "values": {"lines_allowed_by_symmetry": 45, "strongest_line_cm-1": 197, "strongest_line_percent_of_area": 28, "strongest_line_efficiency_1e-9_per_cm_per_sr": 1200, "total_efficiency_1e-9_per_cm_per_sr": 4100, "lines": [{"frequency_cm-1": 46, "symmetry": "A″", "area_percent_of_strongest": null, "kinetic_energy_and_motion": "Se 61%, Sn 30%"}, {"frequency_cm-1": 50, "symmetry": "A′", "area_percent_of_strongest": null, "kinetic_energy_and_motion": "Se 58%, Sn 25%, Zn 15%"}, {"frequency_cm-1": 50, "symmetry": "A″", "area_percent_of_strongest": null, "kinetic_energy_and_motion": "Se 66%, Zn 21%"}, {"frequency_cm-1": 63, "symmetry": "A″", "area_percent_of_strongest": 2, "kinetic_energy_and_motion": "Se 48%, Sn 34%, Zn 17%"}, {"frequency_cm-1": 68, "symmetry": "A′", "area_percent_of_strongest": 5, "kinetic_energy_and_motion": "Se 79%"}, {"frequency_cm-1": 73, "symmetry": "A′", "area_percent_of_strongest": 15, "kinetic_energy_and_motion": "Se 69%, Sn 16%; bends ZnSe₄ groups"}, {"frequency_cm-1": 76, "symmetry": "A″", "area_percent_of_strongest": 3, "kinetic_energy_and_motion": "Se 66%, Zn 21%"}, {"frequency_cm-1": 79, "symmetry": "A′", "area_percent_of_strongest": 2, "kinetic_energy_and_motion": "Se 65%, Zn 25%"}, {"frequency_cm-1": 80, "symmetry": "A″", "area_percent_of_strongest": 2, "kinetic_energy_and_motion": "Se 77%; bends ZnSe₄ groups"}, {"frequency_cm-1": 89, "symmetry": "A″", "area_percent_of_strongest": 15, "kinetic_energy_and_motion": "Se 67%"}, {"frequency_cm-1": 92, "symmetry": "A′", "area_percent_of_strongest": 6, "kinetic_energy_and_motion": "Se 49%, Zn 32%, Sn 17%; bends ZnSe₄ groups"}, {"frequency_cm-1": 96, "symmetry": "A″", "area_percent_of_strongest": 11, "kinetic_energy_and_motion": "Se 85%; bends ZnSe₄ groups"}, {"frequency_cm-1": 96, "symmetry": "A′", "area_percent_of_strongest": 11, "kinetic_energy_and_motion": "Se 67%, Sn 16%; bends ZnSe₄ groups"}, {"frequency_cm-1": 97, "symmetry": "A′", "area_percent_of_strongest": 27, "kinetic_energy_and_motion": "Se 57%, Sn 29%"}, {"frequency_cm-1": 108, "symmetry": "A″", "area_percent_of_strongest": 3, "kinetic_energy_and_motion": "Se 58%, Zn 22%, Sn 19%"}, {"frequency_cm-1": 115, "symmetry": "A″", "area_percent_of_strongest": "<1", "kinetic_energy_and_motion": "Se 81%"}, {"frequency_cm-1": 117, "symmetry": "A′", "area_percent_of_strongest": 7, "kinetic_energy_and_motion": "Se 94%"}, {"frequency_cm-1": 154, "symmetry": "A′", "area_percent_of_strongest": 36, "kinetic_energy_and_motion": "Se 99%; stretches Zn–Se symmetrically"}, {"frequency_cm-1": 156, "symmetry": "A″", "area_percent_of_strongest": "<1", "kinetic_energy_and_motion": "Se 89%; stretches Zn–Se symmetrically"}, {"frequency_cm-1": 179, "symmetry": "A″", "area_percent_of_strongest": "<1", "kinetic_energy_and_motion": "Se 71%, Zn 27%"}, {"frequency_cm-1": 191, "symmetry": "A′", "area_percent_of_strongest": 2, "kinetic_energy_and_motion": "Zn 49%, Se 48%; stretches Zn–Se antisymmetrically"}, {"frequency_cm-1": 195, "symmetry": "A′", "area_percent_of_strongest": 27, "kinetic_energy_and_motion": "Se 53%, Zn 44%; stretches Zn–Se antisymmetrically"}, {"frequency_cm-1": 197, "symmetry": "A′", "area_percent_of_strongest": 100, "kinetic_energy_and_motion": "Se 90%"}, {"frequency_cm-1": 197, "symmetry": "A″", "area_percent_of_strongest": 29, "kinetic_energy_and_motion": "Se 57%, Zn 42%; stretches Zn–Se antisymmetrically"}, {"frequency_cm-1": 204, "symmetry": "A″", "area_percent_of_strongest": 2, "kinetic_energy_and_motion": "Se 59%, Zn 40%; stretches Zn–Se antisymmetrically"}, {"frequency_cm-1": 206, "symmetry": "A′", "area_percent_of_strongest": 10, "kinetic_energy_and_motion": "Zn 51%, Se 46%; stretches Zn–Se antisymmetrically"}, {"frequency_cm-1": 211, "symmetry": "A″", "area_percent_of_strongest": 1, "kinetic_energy_and_motion": "Se 55%, Zn 44%; stretches Zn–Se antisymmetrically"}, {"frequency_cm-1": 229, "symmetry": "A′", "area_percent_of_strongest": 8, "kinetic_energy_and_motion": "Se 57%, Sn 42%; stretches Sn–Se"}, {"frequency_cm-1": 232, "symmetry": "A′", "area_percent_of_strongest": 8, "kinetic_energy_and_motion": "Se 58%, Sn 42%; stretches Sn–Se"}, {"frequency_cm-1": 235, "symmetry": "A′", "area_percent_of_strongest": 4, "kinetic_energy_and_motion": "Se 57%, Sn 43%; stretches Sn–Se"}, {"frequency_cm-1": 235, "symmetry": "A″", "area_percent_of_strongest": 3, "kinetic_energy_and_motion": "Se 54%, Sn 45%; stretches Sn–Se"}, {"frequency_cm-1": 235, "symmetry": "A″", "area_percent_of_strongest": "<1", "kinetic_energy_and_motion": "Se 56%, Sn 43%; stretches Sn–Se"}, {"frequency_cm-1": 241, "symmetry": "A″", "area_percent_of_strongest": 3, "kinetic_energy_and_motion": "Se 55%, Sn 43%; stretches Sn–Se"}, {"frequency_cm-1": 300, "symmetry": "A′", "area_percent_of_strongest": 1, "kinetic_energy_and_motion": "Li 95%"}, {"frequency_cm-1": 303, "symmetry": "A″", "area_percent_of_strongest": 1, "kinetic_energy_and_motion": "Li 94%"}, {"frequency_cm-1": 312, "symmetry": "A″", "area_percent_of_strongest": "<1", "kinetic_energy_and_motion": "Li 93%"}, {"frequency_cm-1": 314, "symmetry": "A′", "area_percent_of_strongest": 2, "kinetic_energy_and_motion": "Li 94%"}, {"frequency_cm-1": 315, "symmetry": "A′", "area_percent_of_strongest": 1, "kinetic_energy_and_motion": "Li 94%"}, {"frequency_cm-1": 325, "symmetry": "A′", "area_percent_of_strongest": "<1", "kinetic_energy_and_motion": "Li 94%"}, {"frequency_cm-1": 325, "symmetry": "A″", "area_percent_of_strongest": "<1", "kinetic_energy_and_motion": "Li 94%"}, {"frequency_cm-1": 329, "symmetry": "A″", "area_percent_of_strongest": "<1", "kinetic_energy_and_motion": "Li 95%"}, {"frequency_cm-1": 337, "symmetry": "A″", "area_percent_of_strongest": "<1", "kinetic_energy_and_motion": "Li 93%"}, {"frequency_cm-1": 338, "symmetry": "A′", "area_percent_of_strongest": 1, "kinetic_energy_and_motion": "Li 94%"}, {"frequency_cm-1": 342, "symmetry": "A′", "area_percent_of_strongest": "<1", "kinetic_energy_and_motion": "Li 95%"}, {"frequency_cm-1": 350, "symmetry": "A″", "area_percent_of_strongest": "<1", "kinetic_energy_and_motion": "Li 95%"}], "optical_modes_by_where_symmetry_allows_them": {"Raman and infrared": "22A′ + 23A″"}, "mean_electronic_permittivity": 5.39}, "ground_state": {"method": "r²SCAN", "program": "dft", "energy_above_hull_meV_per_atom": 0, "magnetic_order": "none"}, "notes_on_the_results": {"notes": ["Its lines under 50 cm⁻¹ aren't counted among the strongest, in the shares or in the efficiencies. They lie close to the laser's own line, and their areas go nearly as the inverse square of an unsure frequency. As calculated, and in percent of the strongest line above 50 cm⁻¹, those areas are under 1 at 46, 4 at 50 and 11 at 50 cm⁻¹.", "A spectrum might not resolve the strongest and the lines at 195.2 and 197.1 cm⁻¹. As one line, they would have an efficiency of 1829 × 10⁻⁹ per cm and steradian, but only vibrations that symmetry makes equal count as one line here.", "In the vibration at 197 cm⁻¹, with the largest move of an atom taken as 0.1 Å, the first-order changes of length include 0.00 to +0.14 Å for Zn–Se (2.45 to 2.47 Å long, and changing most at 2.46), 0.00 to +0.02 Å for Li–Se (2.54 to 2.59 Å long, and changing most at 2.54) and −0.09 to −0.06 Å for Sn–Se (2.54 to 2.55 Å long).", "For the three strongest lines above 50 cm⁻¹, the sites with at least 15% of the kinetic energy are: Se3 (34%), Se1 (21%), Se4 (19%) and Se2 (16%) in the A′ line at 197 cm⁻¹; Se2 (28%), Se3 (24%), Se1 (24%) and Se4 (23%) in the A′ line at 154 cm⁻¹; Zn (42%), Se4 (32%) and Se3 (21%) in the A″ line at 197 cm⁻¹. An element's sites are numbered in the structure's order.", "With a least direct gap of only 2.07 eV in r²SCAN, the Raman strengths are rough, and in our test a gap of 1.2 eV gave ZnO the wrong strongest line. They grow fast as a gap narrows, so any error in the gap shows in them, and a laser of 2.33 eV that is near the real gap, or above it, gives other strengths, by resonance.", "Polar modes are given at their transverse frequencies, with only the Raman area that is scattered within about 15 cm⁻¹ of those. Their longitudinal and oblique waves scatter at other frequencies, up to 362 cm⁻¹, and are left out of the lines, the total and the shares."]}, "run_times": {"this_property": ["r²SCAN DFPT Γ-point phonons, permittivity and Born charges with their ground state (16 atoms, 36 k-points, further k-points of its own for the field's response): 2.0 min on 16 vCPUs (AMD EPYC).", "r²SCAN DFPT Raman tensors and χ⁽²⁾ with their ground state (16 atoms, 48 k-points, 168-point k-mesh for the density and further k-points of its own for the field's response): 18 min on 16 vCPUs (Intel Xeon).", "Together these used 5.4 vCPU-hours."]}}